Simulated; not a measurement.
{"material": "amorphous SiO₂/largely crystalline HfO₂ with an oxide layer of 75% Tl and 25% Al", "family": "dipole layers between amorphous silica and largely crystalline hafnia", "design": {"dopant": "Al", "codopant": "Tl", "share": 75}, "added_cations_1e14_per_cm2": {"Al": 1.81, "Tl": 5.44}, "method": "Learned potentials made this structure. NEP89 quenched the two films, and PET-MAD relaxed them, and then, with every mass set to 25 u, melted the middle of the stack at 5000 K, held it at 3200 K for 4.5 ps, cooled it to 1400 K in 9 ps and then to 100 K, and relaxed it. r²SCAN at 500 eV (PAW, Γ point, dipole correction) then relaxed it for up to 12 steps, towards 0.12 eV/Å. Atoms tagged 0 stayed where the potentials put them, and those tagged 2 moved as one body. The undoped stacks' and crystalline oxides' values were calculated beforehand in the DFT code, with the same PAW files. A threshold shift is the vacuum step of a blank, which is the same stack with a layer of HfO₂, less this stack's.", "check_against_measurements": "This method missed its check: for six elements, differences between mean shifts were 0.32 V off, where 0.25 was allowed and predicting no change gives 0.44. That supports a large change's direction, and not its size. The other quantities are unchecked. Measured with Al alone, in other stacks: +40 mV for each 10¹⁴/cm² (Suarez-Segovia et al., IEEE Electron Device Letters), and +0.12 V for 0.56 nm of its oxide (Zheng et al., IEEE Transactions on Electron Devices, 2022). No measured shift was compared for Tl.", "limits": "There is no silicon channel, gate metal or fixed charge, and the layer was put at the interface by hand. The potentials have no explicit long-range electrostatics. PET-MAD's energies favour large dipoles more than r²SCAN's do, so it probably exaggerates differences between layers. The slab's free faces can set its gap. The melt's height is fixed by an assumed volume for each oxide, which the added thickness mostly repeats.", "note": "This is one small glass. Its step scatters from glass to glass by 0.6 to 1.2 V, depending on the layer, so only the mean of many is a prediction. A state's shares are as the DFT code divides it among the atoms, and another division would give other shares.", "zero_of_the_shifts": "The blank only adds HfO₂ to HfO₂, which should shift nothing, yet its vacuum step lies 0.26 ± 0.05 V from that of the stack with no layer, for an unknown cause. So the zero of these shifts is unsure by about that much, and those from the blank were mostly more negative than the measured ones.", "threshold_shift_of_all_cells_V": {"mean": -1.077, "standard_error": 0.091, "cells": 123, "mean_from_the_stack_with_no_layer": -0.815}, "r2SCAN": {"vacuum_step_hafnia_less_silica_eV": -1.795, "slab_gap_eV": 2.657, "highest_filled_state_shares": {"O": 0.53, "Si": 0.03, "Hf": 0.0, "Tl": 0.44, "Al": 0.0}, "lowest_empty_state_shares": {"O": 0.27, "Si": 0.01, "Hf": 0.02, "Tl": 0.69, "Al": 0.01}, "threshold_shift_V": 0.018, "largest_force_left_eV_per_angstrom": 0.107, "dopants": {"Al": {"effective_coordination_number": 3.95, "oxygen_bond_angstrom": 1.762, "share_of_its_oxygens_on_Si": 0.29, "share_of_its_oxygens_on_Hf": 0.71}, "Tl": {"effective_coordination_number": 3.75, "oxygen_bond_angstrom": 2.647, "share_of_its_oxygens_on_Si": 0.85, "share_of_its_oxygens_on_Hf": 0.25}}, "Si_O_Si_bridges": 42, "oxygens_on_one_Si": 12, "O_O_bonds": 0}, "structure_from_the_learned_potentials": {"cell_angstrom": [10.5, 10.5, 30.0], "elements": "O O Si O Si Si Si O O O O Si O O O O O O O Si O Si O Si O Si Si O O Si O Si O O O O O Si O O Si O Si Si O O Si O O O O Si Si O O O Si O Si O O O O O O O O Si O Si Si O O O O O Hf O O Hf Hf Hf O O Hf O O O O O Hf O O Hf Hf Hf Hf O O O O O Hf O Hf O O O Hf O O O O O O O Hf Hf Hf Hf Hf O Hf Hf O O O O O O Hf O O Hf O O O Hf O O Hf O O O Tl O O Tl O Tl Al O Tl Al Tl O Tl O", "tags": "10101110010010010110101010010010010000111011101000000100111001110110001011212111111121122221121212111121122121122222111111212111111121111221111111111111111111", "positions_angstrom": [[3.553, 1.604, 10.463], [4.858, 1.587, 7.965], [4.958, 6.845, 9.864], [4.294, 5.002, 7.043], [0.535, 3.659, 15.449], [2.684, 2.416, 11.671], [4.656, 6.122, 15.271], [9.667, 4.363, 6.448], [8.791, 8.791, 8.591], [0.924, 4.546, 14.134], [9.619, 6.216, 8.111], [8.195, 3.984, 7.068], [4.121, 6.073, 11.006], [8.882, 0.385, 5.496], [7.023, 5.058, 6.712], [8.016, 2.289, 10.842], [2.601, 3.229, 6.232], [2.831, 1.484, 13.04], [6.259, 4.09, 10.648], [2.325, 1.642, 6.332], [0.715, 7.026, 15.059], [7.65, 1.052, 6.342], [1.608, 2.426, 15.313], [9.894, 7.629, 8.847], [6.276, 8.861, 13.163], [5.708, 5.776, 7.3], [1.197, 8.036, 6.572], [10.022, 6.325, 12.803], [0.794, 8.129, 8.169], [0.125, 5.529, 7.017], [5.725, 8.065, 10.571], [8.999, 10.402, 8.597], [2.305, 1.253, 7.936], [4.61, 5.749, 13.635], [0.942, 1.291, 5.59], [7.701, 0.554, 7.894], [5.988, 5.991, 8.888], [3.509, 1.893, 8.842], [7.174, 10.133, 11.034], [7.947, 7.502, 11.74], [3.549, 5.496, 12.396], [0.524, 9.231, 5.719], [6.757, 8.659, 11.655], [2.815, 1.51, 14.673], [3.805, 4.96, 15.996], [8.339, 3.732, 8.665], [0.859, 6.116, 13.726], [3.242, 3.494, 8.852], [4.696, 9.592, 7.408], [5.389, 7.23, 6.638], [7.774, 2.646, 6.289], [4.857, 0.524, 6.707], [4.173, 8.086, 7.316], [8.72, 5.018, 10.88], [3.883, 7.493, 8.81], [3.593, 0.827, 5.723], [7.74, 3.823, 10.194], [3.978, 7.581, 15.598], [9.163, 6.478, 11.433], [1.544, 5.079, 7.677], [6.196, 0.616, 5.809], [9.018, 0.582, 12.68], [3.32, 3.884, 12.133], [10.118, 7.302, 10.405], [0.556, 6.672, 5.951], [9.442, 0.349, 10.068], [2.183, 6.304, 12.792], [10.387, 0.167, 6.076], [2.803, 8.039, 6.455], [2.924, 4.26, 7.447], [8.365, 0.735, 11.241], [10.269, 0.291, 7.687], [5.132, 2.647, 21.03], [8.514, 0.868, 21.647], [6.152, 4.413, 22.68], [2.726, 9.61, 21.817], [1.877, 6.159, 23.657], [1.517, 8.612, 17.5], [9.562, 2.968, 15.412], [1.687, 6.149, 20.021], [3.335, 9.176, 16.546], [1.862, 9.402, 19.606], [6.202, 6.142, 15.875], [8.571, 7.865, 21.68], [9.562, 0.911, 23.435], [7.659, 2.91, 20.127], [10.157, 9.867, 19.288], [6.151, 0.912, 22.687], [8.348, 2.66, 23.781], [3.207, 7.911, 23.618], [7.04, 6.165, 22.062], [8.883, 7.399, 17.557], [2.396, 0.863, 20.146], [1.878, 9.656, 23.66], [4.103, 7.874, 21.77], [7.041, 2.662, 22.062], [3.442, 4.342, 17.84], [8.346, 6.155, 23.777], [8.558, 4.528, 21.704], [6.017, 7.915, 18.19], [3.6, 9.745, 18.502], [3.1, 7.78, 20.01], [9.564, 4.411, 23.422], [2.189, 6.055, 18.057], [6.314, 3.062, 18.602], [3.203, 0.909, 23.608], [0.126, 2.653, 22.718], [5.144, 6.158, 21.227], [7.041, 9.663, 22.065], [7.762, 6.182, 19.863], [2.71, 6.135, 21.864], [8.346, 9.657, 23.788], [0.125, 6.158, 22.721], [0.125, 9.657, 22.73], [6.15, 7.913, 22.689], [0.838, 4.406, 24.494], [4.17, 4.417, 21.783], [3.954, 0.927, 21.71], [5.639, 9.734, 18.809], [9.271, 4.366, 19.797], [0.474, 6.694, 17.073], [8.954, 1.303, 17.532], [9.563, 7.911, 23.43], [9.216, 7.949, 19.674], [3.205, 4.413, 23.606], [10.271, 6.085, 19.04], [4.276, 1.994, 15.105], [5.123, 9.714, 20.925], [0.664, 4.455, 20.64], [8.169, 4.148, 17.911], [6.978, 6.283, 17.833], [7.612, 9.427, 19.95], [0.837, 0.911, 24.504], [8.734, 0.824, 19.453], [4.507, 2.489, 17.89], [1.931, 3.085, 18.066], [3.17, 4.44, 19.941], [1.876, 2.658, 23.655], [0.836, 7.905, 24.502], [6.618, 0.98, 18.898], [1.602, 2.746, 19.929], [5.515, 4.914, 18.403], [1.172, 2.345, 11.232], [2.721, 2.693, 21.827], [7.926, 7.633, 14.604], [10.109, 2.407, 19.689], [2.564, 0.005, 15.288], [1.146, 10.212, 11.383], [0.396, 4.76, 16.616], [6.042, 3.204, 12.769], [8.466, 2.766, 16.724], [0.637, 7.906, 20.42], [9.836, 3.085, 12.622], [5.182, 1.579, 16.498], [7.092, 0.328, 14.266], [6.709, 2.512, 16.592], [10.255, 10.403, 15.926], [5.181, 10.316, 16.74]]}, "structure_after_r2SCAN": {"cell_angstrom": [10.5, 10.5, 30.0], "elements": "O O Si O Si Si Si O O O O Si O O O O O O O Si O Si O Si O Si Si O O Si O Si O O O O O Si O O Si O Si Si O O Si O O O O Si Si O O O Si O Si O O O O O O O O Si O Si Si O O O O O Hf O O Hf Hf Hf O O Hf O O O O O Hf O O Hf Hf Hf Hf O O O O O Hf O Hf O O O Hf O O O O O O O Hf Hf Hf Hf Hf O Hf Hf O O O O O O Hf O O Hf O O O Hf O O Hf O O O Tl O O Tl O Tl Al O Tl Al Tl O Tl O", "tags": "10101110010010010110101010010010010000111011101000000100111001110110001011212111111121122221121212111121122121122222111111212111111121111221111111111111111111", "positions_angstrom": [[3.586, 1.552, 10.436], [4.858, 1.587, 7.965], [4.96, 6.828, 9.862], [4.294, 5.002, 7.043], [0.748, 3.403, 15.369], [2.798, 2.28, 11.719], [4.917, 5.844, 15.221], [9.667, 4.363, 6.448], [8.791, 8.791, 8.591], [1.01, 4.351, 14.06], [9.619, 6.216, 8.111], [8.195, 3.984, 7.068], [4.144, 5.994, 10.973], [8.882, 0.385, 5.496], [7.023, 5.058, 6.712], [8.014, 2.234, 10.81], [2.601, 3.229, 6.232], [3.11, 1.293, 13.021], [6.293, 4.072, 10.692], [2.325, 1.642, 6.332], [0.886, 6.796, 15.053], [7.65, 1.052, 6.342], [1.848, 2.214, 15.208], [9.894, 7.629, 8.847], [6.34, 8.797, 13.201], [5.708, 5.776, 7.3], [1.197, 8.036, 6.572], [10.14, 6.24, 12.779], [0.794, 8.129, 8.169], [0.125, 5.529, 7.017], [5.742, 8.007, 10.625], [8.999, 10.402, 8.597], [2.305, 1.253, 7.936], [4.8, 5.568, 13.571], [0.942, 1.291, 5.59], [7.701, 0.554, 7.894], [5.988, 5.991, 8.888], [3.509, 1.893, 8.842], [7.223, 10.062, 11.059], [7.998, 7.43, 11.796], [3.676, 5.361, 12.37], [0.524, 9.231, 5.719], [6.797, 8.59, 11.692], [3.07, 1.278, 14.649], [4.087, 4.661, 15.926], [8.339, 3.732, 8.665], [0.971, 5.935, 13.689], [3.242, 3.494, 8.852], [4.696, 9.592, 7.408], [5.389, 7.23, 6.638], [7.774, 2.646, 6.289], [4.857, 0.524, 6.707], [4.173, 8.086, 7.316], [8.763, 4.987, 10.87], [3.883, 7.493, 8.81], [3.593, 0.827, 5.723], [7.76, 3.797, 10.201], [4.262, 7.299, 15.582], [9.224, 6.431, 11.437], [1.544, 5.079, 7.677], [6.196, 0.616, 5.809], [9.11, 0.531, 12.627], [3.433, 3.753, 12.14], [10.13, 7.294, 10.403], [0.556, 6.672, 5.951], [9.478, 0.329, 10.058], [2.316, 6.148, 12.812], [10.387, 0.167, 6.076], [2.803, 8.039, 6.455], [2.924, 4.26, 7.447], [8.392, 0.692, 11.215], [10.269, 0.291, 7.687], [5.522, 2.273, 20.911], [8.89, 0.484, 21.58], [6.529, 4.018, 22.607], [3.104, 9.231, 21.756], [2.254, 5.764, 23.584], [1.841, 8.278, 17.454], [9.79, 2.688, 15.344], [2.033, 5.779, 19.979], [3.625, 8.906, 16.487], [2.2, 9.023, 19.541], [6.473, 5.825, 15.795], [8.943, 7.47, 21.616], [9.939, 0.516, 23.362], [8.047, 2.511, 20.07], [10.5, 9.494, 19.222], [6.528, 0.518, 22.614], [8.725, 2.266, 23.708], [3.584, 7.516, 23.545], [7.417, 5.77, 21.989], [9.22, 7.014, 17.512], [2.735, 0.475, 20.08], [2.254, 9.262, 23.587], [4.476, 7.477, 21.697], [7.418, 2.267, 21.989], [3.763, 4.011, 17.776], [8.723, 5.76, 23.704], [8.935, 4.132, 21.637], [6.415, 7.56, 18.127], [3.944, 9.352, 18.459], [3.447, 7.39, 19.956], [9.941, 4.016, 23.349], [2.505, 5.688, 18.015], [6.603, 2.693, 18.63], [3.58, 0.514, 23.535], [0.503, 2.258, 22.646], [5.517, 5.763, 21.16], [7.418, 9.268, 21.992], [8.088, 5.791, 19.815], [3.094, 5.736, 21.803], [8.723, 9.262, 23.715], [0.502, 5.763, 22.648], [0.501, 9.262, 22.657], [6.527, 7.518, 22.616], [1.214, 4.011, 24.422], [4.54, 4.032, 21.71], [4.316, 0.527, 21.639], [5.978, 9.361, 18.74], [9.642, 3.981, 19.731], [0.774, 6.376, 17.044], [9.265, 0.971, 17.464], [9.94, 7.516, 23.358], [9.563, 7.586, 19.621], [3.582, 4.018, 23.534], [10.611, 5.724, 19.026], [4.512, 1.752, 15.142], [5.49, 9.316, 20.857], [1.022, 4.062, 20.588], [8.486, 3.794, 17.876], [7.312, 5.895, 17.767], [7.973, 9.05, 19.905], [1.214, 0.516, 24.431], [9.084, 0.461, 19.38], [4.802, 2.122, 17.916], [2.257, 2.734, 17.996], [3.523, 4.062, 19.876], [2.253, 2.263, 23.582], [1.213, 7.51, 24.429], [6.958, 0.6, 18.866], [1.97, 2.366, 19.857], [5.837, 4.553, 18.333], [1.246, 2.195, 11.426], [3.114, 2.292, 21.762], [8.013, 7.523, 14.614], [10.48, 2.016, 19.622], [2.808, -0.229, 15.266], [1.066, 10.125, 11.611], [0.677, 4.452, 16.577], [6.136, 3.153, 12.834], [8.731, 2.433, 16.68], [0.983, 7.538, 20.381], [9.836, 3.057, 12.59], [5.449, 1.268, 16.492], [7.295, 0.231, 14.245], [6.977, 2.184, 16.604], [10.551, 10.03, 15.872], [5.471, 10.002, 16.692]]}, "run_times": ["melt and quench of 2 cells with the learned potential PET-MAD, 64 runs (158 atoms): 2,006 to 5,754 s each on 4 vCPUs (AMD EPYC, Intel Xeon).", "r²SCAN relaxation, 123 runs (158 atoms): 98 to 1,261 s each on 16 vCPUs (AMD EPYC, Intel Xeon).", "HSE06 single point, 4 runs (158 atoms): 378 to 661 s each on 16 vCPUs (AMD EPYC, Intel Xeon)."]}